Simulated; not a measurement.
{"formula": "AuTiF6", "space_group": "C2/m", "property": "Bader charges", "method": {"name": "r²SCAN+U+rVV10 (U = 1.4 eV on Ti), with Bader's analysis of the density", "program": "our DFT code", "known_error": "In our tests on over 100 crystals, our DFT code's and VASP's mean charges of an element differed by 0.01 e in the median, and by about 0.3 e at most, in perchlorates, where our DFT code's match a calculation with all the electrons."}, "notes": ["A Bader charge is not an oxidation state: in a salt it's usually smaller, and in an alloy it also counts how the atoms share the space.", "Our own script averages the atoms' charges, and gives any maximum of the density on a bond between two like atoms of a non-metal or metalloid to those atoms.", "The values leave out spin–orbit coupling.", "The remaining notes are on the crystal's structure and ground state.", "With spin–orbit coupling a gap in r²SCAN+U+rVV10 is usually too narrow, so it needn't be nearer the real one than the gap without.", "r²SCAN+U+rVV10 can choose the wrong magnetic order, or give one to a crystal that really has none."], "caution": "The crystal's structure or ground state is in some doubt; see the notes after the results.", "values": {"mean_charges_e": {"Au": 1.32, "Ti": 2.58, "F": -0.65}, "mean_basin_volumes_Å3": {"Au": 18.8, "Ti": 6.5, "F": 13.8}}, "structure": {"cell": {"a": 8.039, "b": 5.709, "c": 5.096, "beta": 112.02}, "sites": [["Au", "2a", 0, 0, 0], ["Ti", "2d", 0, 0.5, 0.5], ["F", "4i", 0.279, 0, 0.5198], ["F", "8j", 0.0809, 0.2662, 0.7878]], "relaxed_in": "r²SCAN+U+rVV10 (U = 1.4 eV on Ti)", "starting_structure": "a calculated one from the Alexandria database"}, "ground_state": {"method": "r²SCAN+U+rVV10", "program": "our DFT code", "energy_above_hull_meV_per_atom": 54, "magnetic_order": "antiferromagnetic"}, "notes_on_the_results": {"notes": ["The remaining notes are on the crystal's structure and ground state.", "The crystal has moments on Au, which has no U, and in our tests on such compounds the gap in r²SCAN+U+rVV10 was typically a third of HSE06's."]}, "run_times": {"this_property": ["Our DFT code, r²SCAN+U+rVV10 single point with Bader charges (16 atoms, 192 k-points, spin-polarised): 37 s on 16 vCPUs (AMD EPYC)."]}}